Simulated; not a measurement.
{"formula": "Ca5(HAsO4)2(AsO4)2·4H2O", "space_group": "C2/c", "property": "effective masses", "method": {"name": "r²SCAN without spin–orbit coupling or phonons, as the bare bands' conductivity masses, averaged over each edge's carriers at 300 K", "program": "The DFT code and BoltzTraP2 26.3.1", "known_error": "We have no test on bands as narrow as its holes', whose masses depend strongly on the functional, and whose real carriers often hop as small polarons, while in our tests the electrons' masses of 12 semiconductors were 8% off HSE06's."}, "notes": ["A carrier's mass is the harmonic mean over directions.", "The distance to the next band is the least at one k-point, among the states within 0.1 eV of the edge.", "A density-of-states mass gives the effective density of states at 300 K, and can lie under the conductivity mass where a band isn't parabolic.", "Coordinates of k are in the reciprocal axes of the conventional cell.", "The remaining notes are on the crystal's structure and ground state.", "The gap in r²SCAN is typically 20 to 30% too narrow, by our tests."], "values": {"electron_mass_mₑ": 0.52, "electron_masses_by_direction_mₑ": {"at 9° from [101]": 0.51, "along b": 0.52, "at 24° from [10−1]": 0.53}, "electron_density_of_states_mass_mₑ": 0.51, "effective_density_of_conduction_states_at_300_K_per_cm3": 9.1e+18, "conduction_bottom_at": "Γ", "distance_to_the_next_conduction_band_eV": 1.2, "hole_mass_mₑ": 19, "hole_masses_by_direction_mₑ": {"normal to the bc plane": 13, "along b": 20, "along c": 39}, "hole_density_of_states_mass_mₑ": 16, "effective_density_of_valence_states_at_300_K_per_cm3": 1.6e+21, "valence_top_at": "near k = (0.33, 0.27, 0.42)", "distance_to_the_next_valence_band_eV": 0.0}, "structure": {"cell": {"a": 18.682, "b": 9.743, "c": 10.197, "beta": 96.46}, "sites": [["Ca", "4e", 0, 0.1057, 0.25], ["Ca", "8f", 0.1748, 0.0317, 0.8607], ["Ca", "8f", 0.1819, 0.4177, 0.8154], ["H", "8f", 0.017, 0.292, 0.01], ["H", "8f", 0.0291, 0.4728, 0.8546], ["H", "8f", 0.0616, 0.4055, 0.2723], ["H", "8f", 0.2069, 0.3613, 0.5221], ["H", "8f", 0.2345, 0.1563, 0.5783], ["As", "8f", 0.0849, 0.1839, 0.5851], ["As", "8f", 0.1579, 0.2633, 0.1237], ["O", "8f", 0.0157, 0.3039, 0.5742], ["O", "8f", 0.0724, 0.4797, 0.3369], ["O", "8f", 0.0702, 0.2746, 0.1531], ["O", "8f", 0.0747, 0.0707, 0.7041], ["O", "8f", 0.0856, 0.1088, 0.4373], ["O", "8f", 0.1624, 0.2685, 0.6326], ["O", "8f", 0.1613, 0.2426, 0.9597], ["O", "8f", 0.1987, 0.1273, 0.2025], ["O", "8f", 0.2038, 0.4068, 0.1731], ["O", "8f", 0.241, 0.4116, 0.4718]], "relaxed_in": "r²SCAN", "starting_structure": "a measured one from the Crystallography Open Database"}, "ground_state": {"method": "r²SCAN", "program": "dft", "energy_above_hull_meV_per_atom": 0, "magnetic_order": "none"}, "run_times": {"this_property": ["r²SCAN single point with band energies, 6 runs (78 atoms, 15 k-points): from 14 s (bands at 1 k-point) to 5.9 min (bands at 158 k-points) on 16 vCPUs, summing to 17 min.", "BoltzTraP2, band interpolation and Boltzmann transport (78 atoms, 18 bands, 294 irreducible k-points): 6 s on 4 vCPUs (AMD EPYC).", "Together these used 4.5 vCPU-hours."]}}